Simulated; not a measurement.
{"formula": "NaV3Br8", "space_group": "R-3m", "property": "orbital make-up of the electronic states", "method": {"name": "r²SCAN+U+rVV10 (U = 1 eV on V), with Löwdin's projections of the states", "program": "our DFT code", "known_error": "In our tests on eleven compounds of Cr to Ni, VASP's U, which acts on other orbitals than our DFT code's, gave the d states 1 to 9 points more of the valence edge, in one made the lowest empty state another band's, and moved the d states' centre up by up to 0.4 eV and the anion's p down by up to 0.6 in the five where those were compared, while another choice of orbitals often changes a share by 10 to 60% of itself."}, "notes": ["Our DFT code projects the states on free atoms' orbitals, made orthogonal by Löwdin's method, and our own script averages over energy, so counts and shares are approximate.", "A shell's centre is the mean energy of the middle 80% of its filled states, over all its element's atoms, and its marks are the means around their 10% and 90% points. Its count includes its share of the bonds, so a formally empty shell has one too.", "Energies are from the Fermi level, and states are counted down to −17 eV. A shell may have gaps between its marks, so its centre is a mean and needn't be a level. Weight in a distant band can pull a mark far out, and the centre too.", "The U lowers the filled states of the shell that it acts on and raises the empty ones, so these figures depend on its size.", "Densities of states are of both spins, and are converged to about 5%, except beside narrow peaks and in dips. Those at the Fermi level are averaged over about 0.1 eV, so beside a steep edge they take in its tail.", "The rest of the states lies in shells that aren't named, such as most elements' outer s, or in no orbital, as between the atoms. Most metals' empty p shells aren't projected on, so their neighbours' counts and shares take in part of that weight.", "These states are calculated without spin–orbit coupling, which would split Br 4p.", "The remaining notes are on the crystal's structure and ground state.", "r²SCAN+U+rVV10 can choose the wrong magnetic order, or give one to a crystal that really has none."], "caution": "The crystal's structure or ground state is in some doubt; see the notes after the results.", "values": {"filled_shells": {"V 3d": {"electrons_per_atom": 3.6, "centre_eV": -1.44, "lower_mark_eV": -3.9, "upper_mark_eV": -0.2}, "Br 4p": {"electrons_per_atom": 5.5, "centre_eV": -3.07, "lower_mark_eV": -4.5, "upper_mark_eV": -1.7}}, "states_at_the_fermi_level_per_eV_per_atom": 0.34, "mean_states_per_eV_per_atom_in_ranges_from_the_fermi_level": {"−1.5 to 0 eV": 0.46, "−0.3 to 0 eV": 0.51, "0 to 0.3 eV": 0.28, "0 to 1.5 eV": 0.056}, "shares_at_the_fermi_level_percent": {"V 3d": 80, "Br 4p": 19, "the rest": 1}, "states_at_the_fermi_level_per_eV_per_atom_of_its_element": {"V 3d": 1.08, "Br 4p": 0.097}}, "structure": {"cell": {"a": 7.708, "c": 18.429}, "sites": [["Na", "3a", 0, 0, 0], ["V", "9e", 0.5, 0, 0], ["Br", "6c", 0, 0, 0.2528], ["Br", "18h", 0.1554, 0.8446, 0.5872]], "relaxed_in": "r²SCAN+U+rVV10 (U = 1 eV on V)", "starting_structure": "a guess, made by putting other elements into another crystal's structure, and relaxing or resizing it with learned potentials"}, "ground_state": {"method": "r²SCAN+U+rVV10", "program": "our DFT code", "energy_above_hull_meV_per_atom": 21, "magnetic_order": "ferromagnetic"}, "notes_on_the_results": {"notes": ["Within 1.5 eV of the Fermi level the density of states, per eV and atom and averaged over about 0.1 eV, is highest (1.41) at −0.70 eV. It stays above half of that from −0.83 to −0.53 eV. Within 1.5 eV of the Fermi level it is lowest (0.000) at +1.30 eV.", "The remaining notes are on the crystal's structure and ground state.", "The crystal's relaxation began in space group C2/m with 12 atoms in the primitive cell, and ended within 0.03 Å of the higher symmetry of space group R-3m.", "The electrons with a U may settle in several states, and this is the lowest that a search found in this cell.", "The ground state's Fermi level lies about 0.2 eV below a gap of about 2.1 eV, with 1 hole between them for every 12 atoms.", "The crystal comes out as a metal with its U, which suits insulators: a U favours moments, and an order of charges or orbitals that would open a gap can be missed."]}, "run_times": {"this_property": ["Our DFT code, r²SCAN+U+rVV10 single point with density of states (12 atoms, 6×6×6 k-mesh, 11×11×11 k-mesh for the density of states, spin-polarised): 3.2 min on 16 vCPUs (Intel Xeon)."]}}